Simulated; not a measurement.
{"formula": "Ni5SnSb", "space_group": "P4/mmm", "property": "electric field gradients and quadrupole couplings", "method": {"name": "r²SCAN", "program": "our DFT code", "known_error": "In our tests on 74 crystals, 83 quadrupole couplings of various elements lay typically 10% from the measured ones, and within 25% four times in five, though small ones can be far off."}, "notes": ["The gradients are for atoms at rest. Vzz is the tensor's principal value of largest size. A coupling is the size of eQVzz/h, for the isotope's tabulated quadrupole moment Q (Stone, IAEA, INDC(NDS)-0833, 2021). A site's number counts its element's sites in the structure's order.", "Spin–orbit coupling is left out, which can move the gradients at and beside Sn and Sb. In our tests it moved some heavy elements' by next to nothing, and Bi's in Bi₂Se₃ by over half."], "caution": "Some of these results are doubtful; see the notes after them.", "structure": {"cell": {"a": 3.716, "c": 7.037}, "sites": [["Ni", "1a", 0, 0, 0], ["Ni", "4i", 0, 0.5, 0.2564], ["Sn", "1c", 0.5, 0.5, 0], ["Sb", "1b", 0, 0, 0.5]], "relaxed_in": "r²SCAN", "starting_structure": "a calculated one from the Open Quantum Materials Database"}, "values": {"sites": {"Ni1": {"Vzz_1e21_V_per_m2": -2.2, "asymmetry": 0.0, "isotope": "61Ni", "quadrupole_coupling_size_MHz": 8.61, "highest_NQR_line_MHz": 4.31}, "Ni2": {"Vzz_1e21_V_per_m2": 2.28, "asymmetry": 0.19, "isotope": "61Ni", "quadrupole_coupling_size_MHz": 8.93, "highest_NQR_line_MHz": 4.49}, "Sn": {"Vzz_1e21_V_per_m2": -3.7, "asymmetry": 0.0}, "Sb": {"Vzz_1e21_V_per_m2": -3.83, "asymmetry": 0.0, "Vzz_axis": "along c", "isotope": "121Sb", "quadrupole_coupling_size_MHz": 50.2, "highest_NQR_line_MHz": 15.1}}}, "ground_state": {"method": "r²SCAN", "program": "our DFT code", "energy_above_hull_meV_per_atom": 61, "magnetic_order": "none"}, "notes_on_the_results": {"notes": ["By Löwdin's projections, Sb's p orbital along the axis of Vzz holds 1.27 electrons, and the two across it 1.23 each on average. These counts move charge from anions to cations, so they compare only between sites with like neighbours, and to about 0.03 electron. In our tests an imbalance of under 0.2 electron followed the gradient poorly.", "The gradient at Ni1 and Ni2 is less sure than the known error says. In our repeats of gradients over 0.3 × 10²¹ V/m² that passed our other checks, our DFT code's and VASP's sizes differed by over a quarter at 17 of 48 sites of Ni and 12 of 44 of Ir, against 4% of all others.", "At Ni1, Ni2 and Sn, a coarser mesh of k-points may change the gradient by up to a quarter, or by 0.04 × 10²¹ V/m² where it is small."]}, "run_times": {"this_property": ["Our DFT code, r²SCAN single point with electric field gradients (7 atoms, 3,872 k-points): 15 s on 16 vCPUs (AMD EPYC).", "Our DFT code, r²SCAN single point with electric field gradients (7 atoms, 1,960 k-points): 32 s on 4 vCPUs (AMD EPYC).", "Our DFT code, r²SCAN single point (7 atoms, 968 k-points): 25 s on 4 vCPUs (AMD EPYC).", "Together these used 7.8 vCPU-minutes."]}}